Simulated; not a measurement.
{"formula": "Na2AgOsCl8", "space_group": "P2/m", "property": "altermagnetism and spin splitting", "method": {"name": "r²SCAN+rVV10", "program": "dft", "known_error": "Its classing of a given order agreed with a second analysis for all 137 antiferromagnets in our tests, so it is as sure as the calculated order and structure."}, "notes": ["These values belong to the calculated collinear order, which may well not be the real one, and another order would have others.", "In the calculated order, spins are opposed in all of the Os–Os pairs at 5.79 Å and in none at 6.17 Å. The real crystal's pattern can be another.", "The values leave out spin–orbit coupling.", "The remaining notes are on the crystal's structure and ground state.", "The ground state's two gaps alone don't show whether spin–orbit coupling has inverted the bands.", "Without a U, the gap in r²SCAN+rVV10 of a compound with moments on an open d shell can be several times too narrow.", "The magnetic orders were compared without spin–orbit coupling, which is strong on Os, and can change which is lowest.", "r²SCAN+rVV10 can choose the wrong magnetic order, or give one to a crystal that really has none."], "structure": {"cell": {"a": 5.791, "b": 8.15, "c": 6.169, "beta": 93.08}, "sites": [["Na", "2i", 0, 0.2432, 0], ["Ag", "1g", 0.5, 0, 0.5], ["Os", "1h", 0.5, 0.5, 0.5], ["Cl", "2m", 0.2393, 0, 0.1858], ["Cl", "2n", 0.2678, 0.5, 0.1813], ["Cl", "4o", 0.2755, 0.2949, 0.6392]], "relaxed_in": "r²SCAN+rVV10", "starting_structure": "a calculated one from the Alexandria database"}, "values": {"is_altermagnet": false, "largest_spin_moment_within_a_sphere_μB": 1.37}, "ground_state": {"method": "r²SCAN+rVV10", "program": "dft", "energy_above_hull_meV_per_atom": 52, "magnetic_order": "antiferromagnetic"}, "notes_on_the_results": {"notes": ["It isn't an altermagnet, since a translation takes one spin's atoms to the other's, which makes the two spins' bands the same at every k-point. None of the orders that were searched is one."]}}